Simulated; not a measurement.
{"formula": "BaBi2F8", "space_group": "C2/m", "property": "band gap", "method": {"name": "HSE06, without phonons or spin–orbit coupling, but for the values that name the coupling", "program": "dft", "known_error": "In our tests on 56 compounds of Tl, Pb or Bi, HSE06 without spin–orbit coupling missed the measured gap by 0.5 eV on average, and was usually too wide."}, "notes": ["HSE06's band edges were sought on its k-mesh, at points where the ground state's bands lie at or near their edges, and where its own levels pointed to a narrower gap. So a place that symmetry doesn't fix is usually taken from those bands, and is only rough.", "The change that spin–orbit coupling makes to the gap is from HSE06 made self-consistent with it.", "In our tests on 16 gaps under 4 eV, HSE06 with the coupling was 0.2 eV narrower than measured on average, and it can be 1 eV narrower in an ionic crystal.", "Coordinates of k are in the reciprocal axes of the conventional cell."], "structure": {"cell": {"a": 7.189, "b": 10.806, "c": 4.374, "beta": 100.86}, "sites": [["Ba", "2a", 0, 0, 0], ["Bi", "4h", 0, 0.3235, 0.5], ["F", "4g", 0, 0.2511, 0], ["F", "4i", 0.3826, 0, 0.2082], ["F", "8j", 0.1857, 0.1365, 0.5649]], "relaxed_in": "r²SCAN", "starting_structure": "a calculated one, made by putting other elements into a structure from the Materials Project or the Crystallography Open Database and relaxing it with the learned potential PET-OMat"}, "values": {"band_gap_eV": 5.73, "gap_type": "indirect", "valence_top_at": "near k = (0.39, 0, −0.53)", "conduction_bottom_at": "zone-boundary point k = (0, 0, 0.5)", "least_direct_gap_eV": 5.81, "least_direct_gap_at": "near k = (0.23, 0, −0.52)", "band_gap_with_spin_orbit_eV": 4.95, "gap_type_with_spin_orbit": "indirect, but nearly direct", "least_direct_gap_with_spin_orbit_eV": 4.98}, "ground_state": {"method": "r²SCAN", "program": "dft", "energy_above_hull_meV_per_atom": 4, "band_gap_eV": 4.87, "band_gap_with_spin_orbit_eV": 4.12, "magnetic_order": "none"}, "run_times": {"this_property": ["HSE06 single point with band energies, 2 runs (11 atoms): 11 s (24 k-points, bands at 4 k-points) and 14 s (36 k-points, bands at 6 k-points) on 16 vCPUs (AMD EPYC).", "HSE06+SOC single point with band energies (11 atoms, 24 k-points, bands at 4 k-points): 2.0 min on 16 vCPUs (AMD EPYC).", "Together these used 39 vCPU-minutes."]}}